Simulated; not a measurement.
{"formula": "BaLuCuSe3", "space_group": "Cmcm", "property": "spin–orbit splittings at the band edges", "method": {"name": "r²SCAN with spin–orbit coupling", "program": "dft", "known_error": "In our tests on 11 semiconductors with no atom heavier than tellurium, r²SCAN's split-off energies were typically 5% under the measured ones (in Carrier and Wei, arXiv:cond-mat/0403409), while its gaps are usually too narrow, and its spin splittings have had only one test against measurement (Sakano et al., arXiv:1205.3005)."}, "notes": ["The bands, and so the gap, were made self-consistent with spin–orbit coupling, with no atom moved.", "The crystal has an inversion, which with time reversal keeps every level twofold, so no band's spins are split.", "Coordinates of k are in the reciprocal axes of the conventional cell.", "The remaining notes are on the crystal's structure and ground state.", "r²SCAN+rVV10 puts Cu's and Ag's filled d levels too high, so such a compound's gap is typically 0.6 to 1.1 eV too narrow, and can close."], "structure": {"cell": {"a": 4.102, "b": 13.871, "c": 10.422}, "sites": [["Ba", "4c", 0, 0.2531, 0.25], ["Lu", "4a", 0, 0, 0], ["Cu", "4c", 0, 0.5335, 0.25], ["Se", "4c", 0, 0.9331, 0.25], ["Se", "8f", 0, 0.3667, 0.5572]], "relaxed_in": "r²SCAN+rVV10", "starting_structure": "a calculated one, made by putting other elements into a structure from the Materials Project or the Crystallography Open Database and relaxing it with the learned potential PET-OMat"}, "values": {"r²SCAN_gap_without_the_coupling_eV": 1.19, "r²SCAN_gap_with_the_coupling_eV": 1.13, "valence_top_at": "Γ", "conduction_bottom_at": "zone-boundary point k = (0, 1, 0)", "valence_split_off_energy_eV": 0.23, "valence_spin_splitting_meV": 0, "valence_spin_splitting_coefficient_α_eV_Å": 0, "conduction_spin_splitting_meV": 0, "conduction_spin_splitting_coefficient_α_eV_Å": 0}, "ground_state": {"method": "r²SCAN+rVV10", "program": "dft", "energy_above_hull_meV_per_atom": 0, "magnetic_order": "none"}, "notes_on_the_results": {"notes": ["Without the coupling, the valence edge at Γ has three levels within 215 meV. With it, the second pair of levels there lies 118 meV lower than the first, and the third 334 meV lower. That fits one threefold level which the crystal field has split, with a split-off energy of 226 meV, though the levels' orbitals weren't examined.", "Without the coupling, the conduction edge isn't a threefold level that lies clear of the other bands, so it gets no split-off energy."]}, "run_times": {"this_property": ["r²SCAN single point, 2 runs (12 atoms): 17 s (144 k-points) and 21 s (48 k-points) on 4 vCPUs.", "r²SCAN single point with band energies, 2 runs (12 atoms, 48 k-points): 27 s (bands at 8 k-points) and 57 s (bands at 52 k-points) on 4 vCPUs (Intel Xeon).", "r²SCAN+SOC single point with band energies (12 atoms, 48 k-points, with a search for the band edges over many further k-points): 38 s on 16 vCPUs (Intel Xeon).", "Together these used 18 vCPU-minutes."]}}